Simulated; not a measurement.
{"formula": "Ti5Rh6In", "space_group": "P2/m", "property": "plasma frequency and Fermi velocity", "method": {"name": "r²SCAN", "program": "The DFT code and BoltzTraP2 26.3.1", "known_error": "In our tests on 28 metals, its plasma frequencies missed the measured ones by 13% in the median and were mostly too high, most of all in the magnets Fe and FeSn, at 1.7 and 2.6 times the measured."}, "notes": ["BoltzTraP2 interpolated the bands from 9802 irreducible k-points. The sums over the Fermi surface are at 300 K, without spin–orbit coupling. The plasma frequency is Drude's, unscreened. All electrons are taken to have one mean free path λ, which isn't calculated. Correlations that make electrons heavier are left out.", "These are the figures of the magnetic order that is given, and can change much with that order.", "The remaining notes are on the crystal's structure and ground state.", "r²SCAN can give a metal moments that are too large, or that the real one lacks, and can choose the wrong order."], "values": {"plasma_frequency_eV": 2.02, "rms_fermi_velocity_1e5_m_per_s": 2.29, "resistivity_times_mean_free_path_1e-16_ohm_m2": 31.0, "lowest_plasma_frequency_eV": 1.67, "highest_plasma_frequency_eV": 2.52, "resistivity_times_mean_free_path_along_best_axis_1e-16_ohm_m2": 21.1, "resistivity_times_mean_free_path_along_worst_axis_1e-16_ohm_m2": 41.1}, "structure": {"cell": {"a": 4.517, "b": 5.956, "c": 6.824, "beta": 100.81}, "sites": [["Ti", "1a", 0, 0, 0], ["Ti", "2m", 0.3121, 0, 0.6739], ["Ti", "2n", 0.3181, 0.5, 0.6727], ["Rh", "2j", 0.5, 0.2415, 0], ["Rh", "4o", 0.2002, 0.249, 0.3533], ["In", "1b", 0, 0.5, 0]], "relaxed_in": "r²SCAN", "starting_structure": "a calculated one from the Alexandria database"}, "ground_state": {"method": "r²SCAN", "program": "dft", "energy_above_hull_meV_per_atom": 14, "magnetic_order": "antiferromagnetic"}, "notes_on_the_results": {"notes": ["The plasma frequency is 2.52 eV at 20° from the normal to the bc plane, 1.77 at 20° from c and 1.67 along b, with a root mean square of 2.02. On their own k-mesh, these sums have 0.45 states per eV and atom at the Fermi level.", "The resistivity times λ is 21.1 × 10⁻¹⁶ Ω m² at 21° from the normal to the bc plane, 40.0 at 9° from [10−1] and 41.1 along b, with a harmonic mean of 31.0."]}, "run_times": {"this_property": ["r²SCAN single point with band energies, 71 runs (24 atoms, 270 k-points, spin-polarised): from 64 s (bands at 70 k-points) to 6.2 min (bands at 160 k-points) on 16 vCPUs, summing to 2.7 h.", "BoltzTraP2, band interpolation and Boltzmann transport, 4 runs (24 atoms, 32 bands): from 4 s (70 irreducible k-points) to 14 s (1,262 irreducible k-points) on 4 vCPUs (AMD EPYC), summing to 29 s.", "BoltzTraP2, band interpolation and Boltzmann transport, 2 runs (24 atoms, 32 bands): 40 s (3,552 irreducible k-points) and 9.7 min (9,802 irreducible k-points) on 32 vCPUs (AMD EPYC).", "Together these used 49 vCPU-hours."]}}